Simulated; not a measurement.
{"formula": "C17H11CoN3O4", "space_group": "Pc", "property": "orbital make-up of the electronic states", "method": {"name": "r²SCAN+rVV10, with Löwdin's projections of the states", "program": "our DFT code", "known_error": "In our tests on 61 crystals, our DFT code and VASP agreed within 0.05 eV on a centre and 1 point on a share nine times in ten, but another choice of orbitals often changes a share by 10 to 60% of itself, and typically moves a centre by 0.1 eV, or by 0.3 for an early metal's d and 0.7 for a metal's p."}, "notes": ["Our DFT code projects the states on free atoms' orbitals, made orthogonal by Löwdin's method, and our own script averages over energy, so counts and shares are approximate.", "A shell's centre is the mean energy of the middle 80% of its filled states, over all its element's atoms, and its marks are the means around their 10% and 90% points. Its count includes its share of the bonds, so a formally empty shell has one too.", "What a shell has below the lowest energy that is counted, as in the 2s bands of N, O and F, is left out, so its count can be short.", "Energies are from the valence-band top, and states are counted down to −12 eV. A shell may have gaps between its marks, so its centre is a mean and needn't be a level. Weight in a distant band can pull a mark far out, and the centre too.", "The shares of the highest filled and the lowest empty state are means over any states that are degenerate with them. Those within 0.3 eV can differ, since a flatter band nearby can outweigh that state.", "The rest of the states lies in shells that aren't named, such as most elements' outer s, or in no orbital, as between the atoms. Most metals' empty p shells aren't projected on, so their neighbours' counts and shares take in part of that weight.", "The remaining notes are on the crystal's structure and ground state.", "Without a U, the gap in r²SCAN+rVV10 of a compound with moments on an open d shell can be several times too narrow.", "r²SCAN+rVV10 can choose the wrong magnetic order, or give one to a crystal that really has none."], "caution": "The crystal's structure or ground state is in some doubt; see the notes after the results.", "structure": {"cell": {"a": 7.526, "b": 9.268, "c": 12.096, "beta": 122.24}, "sites": [["Co", "2a", 0.0005, 0.2481, 0.0012], ["C", "2a", 0.0241, 0.298, 0.4646], ["C", "2a", 0.1416, 0.0843, 0.2544], ["C", "2a", 0.1525, 0.2457, 0.5907], ["C", "2a", 0.1774, 0.4849, 0.6693], ["C", "2a", 0.1762, 0.0945, 0.9166], ["C", "2a", 0.2308, 0.3405, 0.6955], ["C", "2a", 0.2717, 0.006, 0.8585], ["C", "2a", 0.4134, 0.1521, 0.2307], ["C", "2a", 0.4827, 0.0184, 0.8978], ["C", "2a", 0.5532, 0.0632, 0.3322], ["C", "2a", 0.6069, 0.3438, 0.5846], ["C", "2a", 0.625, 0.4927, 0.5825], ["C", "2a", 0.637, 0.1073, 0.0136], ["C", "2a", 0.7109, 0.2733, 0.7045], ["C", "2a", 0.746, 0.4336, 0.1997], ["C", "2a", 0.8453, 0.4885, 0.816], ["C", "2a", 0.9781, 0.4449, 0.4458], ["O", "2a", 0.0284, 0.042, 0.9245], ["O", "2a", 0.2393, 0.2222, 0.9528], ["O", "2a", 0.6602, 0.0773, 0.1203], ["O", "2a", 0.735, 0.2044, 0.9924], ["N", "2a", 0.0555, 0.4634, 0.048], ["N", "2a", 0.2089, 0.1608, 0.1894], ["N", "2a", 0.8269, 0.344, 0.8171], ["H", "2a", -0.024, 0.0917, 0.2197], ["H", "2a", 0.1898, 0.1317, 0.6052], ["H", "2a", 0.2329, 0.4361, 0.2472], ["H", "2a", 0.3293, 0.3038, 0.7955], ["H", "2a", 0.4632, 0.2146, 0.1766], ["H", "2a", 0.5145, 0.2816, 0.4957], ["H", "2a", 0.5482, 0.4469, -0.0082], ["H", "2a", 0.7145, 0.0556, 0.3581], ["H", "2a", 0.7023, 0.1569, 0.7106], ["H", "2a", 0.7623, 0.3176, 0.1985], ["H", "2a", 0.9624, 0.2242, 0.3829]], "relaxed_in": "r²SCAN+rVV10", "starting_structure": "a measured one from the Crystallography Open Database"}, "values": {"filled_shells": {"Co 3d": {"electrons_per_atom": 7.2, "centre_eV": -1.85, "lower_mark_eV": -4.8, "upper_mark_eV": -0.1}, "C 2p": {"electrons_per_atom": 2.5, "centre_eV": -5.81, "lower_mark_eV": -9.5, "upper_mark_eV": -2.4}, "O 2p": {"electrons_per_atom": 4.7, "centre_eV": -4.08, "lower_mark_eV": -7.9, "upper_mark_eV": -1.5}, "N 2p": {"electrons_per_atom": 3.4, "centre_eV": -5.25, "lower_mark_eV": -9.2, "upper_mark_eV": -2.5}, "H 1s": {"electrons_per_atom": 0.6, "centre_eV": -6.73, "lower_mark_eV": -10.0, "upper_mark_eV": -4.2}}, "shares_within_0.3_eV_of_the_valence_band_top_percent": {"Co 3d": 73, "N 2p": 9, "O 2p": 7, "C 2p": 6, "H 1s": 1, "the rest": 4}, "shares_within_0.3_eV_of_the_conduction_band_bottom_percent": {"C 2p": 48, "Co 3d": 31, "N 2p": 16, "O 2p": 2, "the rest": 3}, "shares_of_the_highest_filled_state_percent": {"Co 3d": 86, "O 2p": 8, "C 2p": 4, "N 2p": 1, "the rest": 1}, "shares_of_the_lowest_empty_state_percent": {"Co 3d": 41, "C 2p": 40, "N 2p": 13, "O 2p": 2, "the rest": 3}, "other_spins_edge_below_the_valence_band_top_eV": 0.12, "other_spins_edge_above_the_conduction_band_bottom_eV": 0.06, "top_and_bottom_have_opposite_spins": false}, "ground_state": {"method": "r²SCAN+rVV10", "program": "our DFT code", "energy_above_hull_meV_per_atom": 212, "magnetic_order": "ferromagnetic", "kind_of_order_is_decided_in_this_method": false}, "notes_on_the_results": {"notes": ["The remaining notes are on the crystal's structure and ground state.", "The magnetic order is undecided, since the lowest states are too close to rank with confidence. The spins lie 7.5 Å or more apart and hardly couple, so they would be paramagnetic at all but the lowest temperatures."]}, "run_times": {"this_property": ["Our DFT code, r²SCAN+rVV10 single point with density of states (72 atoms, 36 k-points, 288-point k-mesh for the density of states, spin-polarised): 24 min on 16 vCPUs (AMD EPYC)."]}}